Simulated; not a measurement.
{"formula": "LiCa3OsO6", "space_group": "R-3c", "property": "sound speeds, the Debye temperature, and rough estimates of the thermal conductivity", "method": {"name": "Christoffel's equation for sound, starting from the crystal as relaxed in MS2", "program": "VASP 6.6.1", "run_in": "MS2", "by_quantity": ["Debye temperature, longitudinal speed of sound, transverse speed of sound: MS2, from the elastic constants"], "in_general": "The elastic constants, from strained cells in the ground state's own method, give the speeds and the Debye temperature. Cahill's model gives the conductivity of a glass, and Slack's formula a rough one for the crystal, with no scattering calculated and the anharmonicity guessed from Poisson's ratio. In our test on 51 measured crystals, with r²SCAN's elastic constants, Slack's was typically off by a factor of 2.6, either way. The ground state's own program gives the stresses. Our own scripts fit the elastic constants to them, and apply the published formulas."}, "values": {"longitudinal_sound_speed_of_a_polycrystal_in_km/s": 6.12, "shear_sound_speed_of_a_polycrystal_in_km/s": 3.45, "Debye_mean_of_the_sound_speeds_in_km/s": 3.83, "highest_sound_speed_in_any_direction_in_km/s": 6.47, "lowest_sound_speed_in_any_direction_in_km/s": 3.19, "acoustic_impedance_of_a_polycrystal_in_MRayl": 31.8, "Debye_temperature_from_the_elastic_constants_in_K": 498, "least_lattice_thermal_conductivity_at_300_K_by_Cahill's_model_in_W/(m_K)": 1.16, "lattice_thermal_conductivity_at_300_K_by_Slack's_formula_in_W/(m_K)": 5.7}, "structure": {"cell": {"a": 9.233, "c": 10.731}, "sites": [["Li", "6a", 0, 0, 0.25], ["Ca", "18e", 0.3558, 0, 0.25], ["Os", "6b", 0, 0, 0], ["O", "36f", 0.0272, 0.1841, 0.3931]], "relaxed_in": "MS2", "starting_structure": "a measured one from the Crystallography Open Database"}, "notes_on_the_results": {"notes": ["Sound, from the elastic constants by VASP's MS2: in a polycrystal 6.12 km/s lengthwise and 3.45 in shear, from a bulk modulus of 112 GPa, a shear modulus of 61.9 GPa and a density of 5.20 g/cm³. Its acoustic impedance is 31.8 MRayl.", "The three waves' speeds in km/s are 6.09, 3.50 and 3.19 along a; 6.47, 3.50 and 3.50 along c. Over all directions they range from 3.19 to 6.47.", "Debye temperature: 498 K, from a mean speed of 3.83 km/s, which is over the single crystal's directions and weights the slowest waves most.", "Cahill's model gives 1.16 W/(m K) at 300 K for the conductivity that its lattice would have as a glass, which is roughly the least that it could have.", "Slack's formula gives 5.7 W/(m K) at 300 K, for 22 atoms in the primitive cell and a Grüneisen parameter of 1.59, which is only guessed from Poisson's ratio, 0.27. No scattering of phonons was calculated."]}, "run_times": {"this_calculation": ["The learned potential PET-OMat, finite-difference Hessian to precondition DFT's relaxation, 5 runs (22 atoms): 15 to 17 s each on 4 vCPUs (AMD EPYC), summing to 80 s.", "VASP, MS2 relaxation in a fixed cell for the elastic constants, 4 runs (22 atoms, 108 k-points, spin-polarised): from 13 min (4 steps) to 35 min (7 steps) on 32 vCPUs, summing to 88 min.", "VASP, MS2 relaxation in a fixed cell for the elastic constants (22 atoms, 108 k-points, spin-polarised, 2 steps): 11 min on 16 vCPUs (AMD EPYC).", "Together these used 50 vCPU-hours."]}}